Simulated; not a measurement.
{"formula": "TlCrAsO6", "space_group": "C2", "property": "effective masses", "method": {"name": "r²SCAN without spin–orbit coupling or phonons, as the bare bands' conductivity masses, averaged over each edge's carriers at 300 K", "program": "The DFT code and BoltzTraP2 26.3.1", "known_error": "We have no test on magnets, whose masses depend strongly on the functional."}, "notes": ["A carrier's mass is the harmonic mean over directions.", "The distance to the next band is the least at one k-point, among the states within 0.1 eV of the edge.", "A density-of-states mass is that of one band with both spins which would hold as many carriers.", "The moments are held in their order, which a real crystal may have lost at 300 K. Another order, even of nearly the same energy, can halve or double a heavy mass.", "Coordinates of k are in the reciprocal axes of the conventional cell.", "The remaining notes are on the crystal's structure and ground state.", "r²SCAN can choose the wrong magnetic order, or give one to a crystal that really has none."], "caution": "Some of these results are doubtful; see the notes after them.", "values": {"electron_mass_mₑ": 2.0, "electron_masses_by_direction_mₑ": {"at 6° from the normal to the bc plane": 1.0, "at 6° from c": 2.5, "along b": 9.9}, "electron_density_of_states_mass_mₑ": 2.5, "effective_density_of_conduction_states_at_300_K_per_cm3": 9.8e+19, "conduction_bottom_at": "zone-boundary point k = (0, 1, 0)", "distance_to_the_next_conduction_band_of_its_spin_eV": 0.84, "distance_to_the_conduction_bottom_of_the_other_spin_eV": 0.38, "hole_mass_mₑ": 2.3, "hole_masses_by_direction_mₑ": {"at 19° from [10−1]": 1.3, "at 22° from [101]": 3.6, "along b": 3.9}, "hole_density_of_states_mass_mₑ": 1.6, "effective_density_of_valence_states_at_300_K_per_cm3": 5.2e+19, "valence_top_at": "zone-boundary point k = (0, 1, 0)", "distance_to_the_next_valence_band_of_its_spin_eV": 0.55, "distance_to_the_valence_top_of_the_other_spin_eV": 1.22}, "structure": {"cell": {"a": 4.994, "b": 8.506, "c": 4.719, "beta": 91.5}, "sites": [["Tl", "2a", 0, 0, 0], ["Cr", "2b", 0, 0.6708, 0.5], ["As", "2b", 0, 0.3283, 0.5], ["O", "4c", 0.1309, 0.4904, 0.713], ["O", "4c", 0.1794, 0.1857, 0.7188], ["O", "4c", 0.1943, 0.8094, 0.7169]], "relaxed_in": "r²SCAN", "starting_structure": "a calculated one from the Alexandria database"}, "ground_state": {"method": "r²SCAN", "program": "dft", "energy_above_hull_meV_per_atom": 35, "magnetic_order": "ferromagnetic", "kind_of_order_is_decided_in_this_method": false}, "notes_on_the_results": {"notes": ["The gap of these bands, 0.29 eV, is well under HSE06's, 1.95, but HSE06 can overstate the gaps of such compounds, so either may be the nearer.", "The real crystal may be a metal, without these band edges.", "The remaining notes are on the crystal's structure and ground state.", "The magnetic order is undecided, since the lowest states are too close to rank with confidence.", "The gap depends on the order: in r²SCAN and on the same k-points, another state, with opposed spins and no net moment, has a gap that is 0.24 eV wider.", "Without a U, the gap in r²SCAN of a compound with moments on an open d shell can be several times too narrow."]}, "run_times": {"this_property": ["r²SCAN single point with band energies, 6 runs (9 atoms, 384 k-points, spin-polarised): from 12 s (bands at 161 k-points) to 47 s (bands at 320 k-points) on 16 vCPUs, summing to 2.8 min.", "BoltzTraP2, band interpolation and Boltzmann transport (9 atoms, 4 bands, 684 irreducible k-points): 14 s on 4 vCPUs (AMD EPYC).", "Together these used 46 vCPU-minutes."]}}